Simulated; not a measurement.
{"formula": "SrSnP", "space_group": "P4/nmm", "property": "plasma frequency and Fermi velocity", "method": {"name": "r²SCAN+rVV10", "program": "The DFT code and BoltzTraP2 26.3.1", "known_error": "In our tests on 28 metals, its plasma frequencies missed the measured ones by 13% in the median and were mostly too high, most of all in the magnets Fe and FeSn, at 1.7 and 2.6 times the measured."}, "notes": ["BoltzTraP2 interpolated the bands from 288 irreducible k-points. The sums over the Fermi surface are at 300 K, without spin–orbit coupling. The plasma frequency is Drude's, unscreened. All electrons are taken to have one mean free path λ, which isn't calculated. Correlations that make electrons heavier are left out."], "structure": {"origin_choice": 2, "cell": {"a": 4.356, "c": 8.941}, "sites": [["Sr", "2c", 0.25, 0.25, 0.1672], ["Sn", "2c", 0.25, 0.25, 0.5517], ["P", "2c", 0.25, 0.25, 0.8263]], "relaxed_in": "r²SCAN+rVV10", "starting_structure": "a calculated one from the Materials Project"}, "values": {"plasma_frequency_eV": 4.15, "rms_fermi_velocity_1e5_m_per_s": 8.17, "resistivity_times_mean_free_path_1e-16_ohm_m2": 26.4, "lowest_plasma_frequency_eV": 1.85, "highest_plasma_frequency_eV": 4.91, "resistivity_times_mean_free_path_along_best_axis_1e-16_ohm_m2": 19.8, "resistivity_times_mean_free_path_along_worst_axis_1e-16_ohm_m2": 80.0}, "ground_state": {"method": "r²SCAN+rVV10", "program": "dft", "energy_above_hull_meV_per_atom": 0, "magnetic_order": "none"}, "notes_on_the_results": {"notes": ["The plasma frequency is 4.91 eV in the ab plane and 1.85 along c, with a root mean square of 4.15.", "The resistivity times λ is 19.8 × 10⁻¹⁶ Ω m² in the ab plane and 80.0 along c, with a harmonic mean of 26.4."]}, "run_times": {"this_property": ["r²SCAN+rVV10 single point with band energies (6 atoms, 294 k-points, bands at 56 k-points): 11 s on 4 vCPUs (Intel Xeon).", "r²SCAN+rVV10 single point with band energies, 4 runs (6 atoms, 294 k-points): from 7 s (bands at 126 k-points) to 19 s (bands at 320 k-points) on 16 vCPUs (AMD EPYC), summing to 53 s.", "BoltzTraP2, band interpolation and Boltzmann transport, 3 runs (6 atoms, 2 bands): from 2 s (56 irreducible k-points) to 3 s (288 irreducible k-points) on 4 vCPUs (AMD EPYC), summing to 8 s.", "Together these used 15 vCPU-minutes."]}}